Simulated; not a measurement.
{"formula": "MnNi5Ge", "space_group": "P4/mmm", "property": "magnetocrystalline anisotropy and orbital moments", "method": {"name": "r²SCAN with spin–orbit coupling, in the projected form, by second variation, summed by tetrahedra", "program": "dft", "known_error": "On 20 ferromagnetic metals in our tests, given their measured structures and orders, it had the measured easy direction for 16 and the anisotropy constant within a factor of two for 10, but another order can reverse its sign. r²SCAN has no unique form for spins that can tilt. On 60 random magnets with small cells, in the DFT code but with smearing, older PAW data and coarser k-meshes, the spin–orbit part in its multicollinear form, which we trust less, differed from the projected form's by a median of 21%, and had the other sign for 6. In the projected form, second variation came within 10% of self-consistent runs for 56 of the 58 of those that had both."}, "notes": ["The anisotropy is for 0 K, and includes the dipolar energy. We haven't tested the orbital moments against measurements.", "An element's sites are numbered as they come in the structure.", "The remaining notes are on the crystal's structure and ground state.", "r²SCAN can give a metal moments that are too large, or that the real one lacks, and can choose the wrong order."], "structure": {"cell": {"a": 3.576, "c": 6.576}, "sites": [["Mn", "1a", 0, 0, 0], ["Ni", "1c", 0.5, 0.5, 0], ["Ni", "4i", 0, 0.5, 0.2685], ["Ge", "1d", 0.5, 0.5, 0.5]], "relaxed_in": "r²SCAN", "starting_structure": "a calculated one from the Alexandria database"}, "values": {"anisotropy_constant_MJ_per_m3": -0.27, "anisotropy_energy_meV_per_magnetic_atom": -0.07, "easy_plane_at_right_angles_to": "c", "direction_is_clear_of_the_k_point_error": true, "field_that_turns_it_out_of_the_plane_T": 0.93, "spin_magnetisation_T": 0.72, "orbital_moments_μB": {"spins along c": {"Mn": 0.016, "Ni1": 0.03, "Ni2": 0.017}, "spins along a": {"Mn": 0.016, "Ni1": 0.037, "Ni2": 0.011}}}, "ground_state": {"method": "r²SCAN", "program": "dft", "energy_above_hull_meV_per_atom": 115, "magnetic_order": "ferromagnetic"}, "notes_on_the_results": {"notes": ["Spin–orbit coupling is added to the collinear state by second variation. In r²SCAN the spin moments within atomic spheres are Mn 3.58, Ni1 0.64, Ni2 0.32, Ge −0.05 μB. The magnetic atoms are taken to be those of Mn and Ni1.", "The spins lie in the plane at right angles to c. Along c they cost 0.070 meV per magnetic atom more, so K = −0.265 MJ/m³, to within about 0.025 from the k-points and how they are summed.", "In meV per magnetic atom, the energy along a less that along c is made of −0.016 from spin–orbit coupling in second variation with smearing, −0.013 from removing the smearing and −0.041 from the dipolar fields between the atoms (without a sample's shape). Half the change in each element's spin–orbit energy is Mn −0.003, Ni −0.009, Ge −0.003. That splits what two elements cause together equally between them, and would add up to the first part if second order were exact. The shares leave out what removing the smearing adds, so they are at best a rough guide to which element causes the anisotropy.", "Orbital moments are means over a site's atoms, projected on orthogonalised (Löwdin) atomic orbitals, in second variation, and positive where parallel to the atom's spin.", "As a magnet it has no easy axis, and so no magnetic hardness.", "The dipolar part is summed over the spin density of the run without spin–orbit coupling. It leaves out each atom's field on itself, taking an atom to be all the points that lie nearest to it.", "In its projected form, r²SCAN sees the spin density only along the direction that is being tested, so a tilt of the spins away from that direction has no exchange field.", "The finest k-mesh has 3,456 points. The directions' energies are summed on it by tetrahedra, which have no smearing but converge more slowly with the k-mesh. The density, the spin and orbital moments and the elements' shares have a Gaussian smearing of 0.1 eV. The PAW data and the cutoff, of 528 eV, are the defaults of the DFT code."]}, "run_times": {"this_property": ["r²SCAN single point (7 atoms, 432 k-points, spin-polarised): 29 s on 4 vCPUs (Intel Xeon).", "NumPy and SciPy, dipolar sum over the spin density: 5 s on 4 vCPUs (Intel Xeon).", "r²SCAN single point with force-theorem magnetic anisotropy, continued from the converged state (7 atoms, 432 k-points, 3,456-point k-mesh for the non-self-consistent bands, spin-polarised): 3.7 min on 4 vCPUs (Intel Xeon).", "Together these used 17 vCPU-minutes."]}}